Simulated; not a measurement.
{"formula": "Ti3Cr2Ga6", "space_group": "Pmmn", "property": "plasma frequency and Fermi velocity", "method": {"name": "r²SCAN", "program": "The DFT code and BoltzTraP2 26.3.1", "known_error": "In our tests on 28 metals, its plasma frequencies missed the measured ones by 13% in the median and were mostly too high, most of all in the magnets Fe and FeSn, at 1.7 and 2.6 times the measured."}, "notes": ["BoltzTraP2 interpolated the bands from 1308 irreducible k-points. The sums over the Fermi surface are at 300 K, without spin–orbit coupling. The plasma frequency is Drude's, unscreened. All electrons are taken to have one mean free path λ, which isn't calculated. Correlations that make electrons heavier are left out.", "These are the figures of the magnetic order that is given, and can change much with that order.", "The remaining notes are on the crystal's structure and ground state.", "r²SCAN puts the magnetic metals Cr, Fe and Co too low in energy beside many of their compounds, so one that has been made can seem unstable, most of all where that element is among its competing phases.", "r²SCAN can give a metal moments that are too large, or that the real one lacks, and can choose the wrong order."], "values": {"plasma_frequency_eV": 1.77, "rms_fermi_velocity_1e5_m_per_s": 1.63, "resistivity_times_mean_free_path_1e-16_ohm_m2": 27.8, "lowest_plasma_frequency_eV": 1.67, "highest_plasma_frequency_eV": 1.83, "resistivity_times_mean_free_path_along_best_axis_1e-16_ohm_m2": 25.5, "resistivity_times_mean_free_path_along_worst_axis_1e-16_ohm_m2": 31.3}, "structure": {"origin_choice": 2, "cell": {"a": 5.247, "b": 8.538, "c": 7.566}, "sites": [["Ti", "2a", 0.25, 0.25, 0.2223], ["Ti", "4e", 0.25, 0.526, 0.6427], ["Cr", "4c", 0, 0, 0], ["Ga", "2a", 0.25, 0.25, 0.8667], ["Ga", "2b", 0.25, 0.75, 0.9054], ["Ga", "4e", 0.25, 0.5502, 0.2825], ["Ga", "4f", 0.0079, 0.25, 0.5332]], "relaxed_in": "r²SCAN", "starting_structure": "a guess, made by putting other elements into a known structure and scaling its cell"}, "ground_state": {"method": "r²SCAN", "program": "dft", "energy_above_hull_meV_per_atom": 32, "magnetic_order": "antiferromagnetic"}, "notes_on_the_results": {"notes": ["The plasma frequency is 1.83 eV along b, 1.80 along a and 1.67 along c, with a root mean square of 1.77. On their own k-mesh, these sums have 0.69 states per eV and atom at the Fermi level.", "The resistivity times λ is 25.5 × 10⁻¹⁶ Ω m² along a, 27.4 along b and 31.3 along c, with a harmonic mean of 27.8."]}, "run_times": {"this_property": ["r²SCAN single point with band energies, 9 runs (22 atoms, 280 k-points, spin-polarised): from 59 s (bands at 73 k-points) to 4.3 min (bands at 320 k-points) on 16 vCPUs (Intel Xeon), summing to 23 min.", "BoltzTraP2, band interpolation and Boltzmann transport, 4 runs (22 atoms): from 3 s (18 bands, 73 irreducible k-points) to 8 s (20 bands, 1,308 irreducible k-points) on 4 vCPUs (AMD EPYC), summing to 20 s.", "Together these used 6.2 vCPU-hours."]}}